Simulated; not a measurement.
{"formula": "LaYGa2", "space_group": "Fm-3m", "property": "relaxed structure and formation energy", "method": {"name": "r²SCAN", "program": "dft", "known_error": "On alloys and other crystals with few anions or none in our tests, it missed measured formation enthalpies by 0.05 eV per atom and volumes by 1.5% on average. Its competing phases and elements may have used any of our builds. Put on one zero, their energies agreed within 0.13 meV per atom in nine of ten, but about one magnetic run in fifty ended in another state."}, "notes": ["A learned potential took the relaxation's first steps, and DFT finished it. No distortion of lower symmetry was looked for, except any that an order of spins or orbitals brings, so the crystal may be unstable against one.", "The hull is built from a list of measured and predicted phases of these elements, in the same method. Most of those were relaxed by a learned potential and then loosely by DFT, which in a few left the potential's cell as it was.", "In our tests the cohesive energies of 22 transition metals missed by 0.4 eV per atom on average, and a compound carries its elements' errors in proportion.", "The states at the Fermi level are averaged over about 0.1 eV.", "The formation energy is relative to double hcp La, hcp Y (ferromagnetic in r²SCAN, unlike the real metal; the moments lower that metal by about 40 meV per Y atom) and α-Ga."], "values": {"formation_energy_eV_per_atom": -0.631, "energy_above_hull_meV_per_atom": 97, "cohesive_energy_eV_per_atom": 4.06, "band_gap_eV": 0.0, "states_at_fermi_level_per_eV_per_atom": 0.42, "unenhanced_sommerfeld_coefficient_mJ_per_K2_per_mol_of_atoms": 0.99, "density_g_per_cm3": 6.15, "volume_Å3_per_atom": 24.78, "magnetic_order": "none", "dimensions_of_bonding": 3, "is_polar": false, "nearest_neighbours_Å": {"La–Ga": 3.18, "Y–Ga": 3.18}, "neighbours": {"La": "8 Ga at 3.18 Å and 6 Y at 3.67 Å", "Y": "8 Ga at 3.18 Å and 6 La at 3.67 Å", "Ga": "4 La at 3.18 Å and 4 Y at 3.18 Å"}, "shortest_distances_of_other_pairs_Å": {"Ga–Ga": 3.67}, "lowest_mixture_of_other_formulas": [{"formula": "LaGa", "space_group": "Cmcm", "share_of_atoms": 0.5, "formation_energy_eV_per_atom": -0.69, "structure_is_from": "the Materials Project"}, {"formula": "YGa", "space_group": "Cmcm", "share_of_atoms": 0.5, "formation_energy_eV_per_atom": -0.764, "structure_is_from": "the Materials Project"}], "energy_above_that_mixture_meV_per_atom": 97}, "structure": {"cell": {"a": 7.346}, "sites": [["La", "4a", 0, 0, 0], ["Y", "4b", 0.5, 0.5, 0.5], ["Ga", "8c", 0.25, 0.25, 0.25]], "relaxed_in": "r²SCAN", "before_relaxation": {"source": "a calculated one from the Alexandria database", "space_group": "Fm-3m", "cell": {"a": 7.363}, "sites": [["La", "4a", 0, 0, 0], ["Y", "4b", 0.5, 0.5, 0.5], ["Ga", "8c", 0.25, 0.25, 0.25]]}}, "notes_on_the_results": {"notes": ["Another structure of this formula, one from OQMD in space group Amm2, lies 76 meV per atom below the crystal. That structure has a formation energy of −0.707 eV per atom and 26.2 Å³ per atom, and is listed with 4 atoms in its primitive cell. On its own mesh of k-points, that structure's gap is zero in r²SCAN.", "The relaxed crystal is itself among the listed phases, one built by analogy with a form of LaPmGa₂.", "No lower state came from starting with parallel or opposed spins."]}, "run_times": {"relaxation_and_ground_state": ["The learned potential PET-MAD, first guess at the structure, which DFT may not use (4 atoms): 11 s on 4 vCPUs (AMD EPYC).", "r²SCAN single point, 9 runs: from 5 s (4 atoms, 7×7×7 k-mesh, light settings) to 18 s (8 atoms, 256 k-points, spin-polarised, light settings) on 4 vCPUs (Intel Xeon), summing to 84 s.", "r²SCAN relaxation, 2 runs (4 atoms, 4 steps): 8 s (7×7×7 k-mesh) and 13 s (13×13×13 k-mesh) on 4 vCPUs (Intel Xeon).", "r²SCAN single point with band energies (4 atoms, 432 k-points, bands at 96 k-points): 9 s on 4 vCPUs (Intel Xeon).", "Together these used 8.3 vCPU-minutes."]}}